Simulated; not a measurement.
{"formula": "CsNaNpCl6", "space_group": "P-31c", "property": "Bader charges", "method": {"name": "r²SCAN+U (U = 1 eV on Np), with Bader's analysis of the density", "program": "our DFT code", "known_error": "In our tests on over 100 crystals, our DFT code's and VASP's mean charges of an element differed by 0.01 e in the median, and by about 0.3 e at most, in perchlorates, where our DFT code's match a calculation with all the electrons."}, "notes": ["A Bader charge is not an oxidation state: in a salt it's usually smaller, and in an alloy it also counts how the atoms share the space.", "Our own script averages the atoms' charges, and gives any maximum of the density on a bond between two like atoms of a non-metal or metalloid to those atoms.", "The values leave out spin–orbit coupling.", "The remaining notes are on the crystal's structure and ground state.", "The ground state's moments on neptunium are the spins alone, without the orbital moments that spin–orbit coupling brings. The real moments on neptunium, and their order, may be quite different, or they may vanish.", "With spin–orbit coupling a gap in r²SCAN+U is usually too narrow, so it needn't be nearer the real one than the gap without.", "r²SCAN+U can choose the wrong magnetic order, or give one to a crystal that really has none."], "caution": "The crystal's structure or ground state is in some doubt; see the notes after the results.", "values": {"mean_charges_e": {"Cs": 0.91, "Na": 0.89, "Np": 2.37, "Cl": -0.7}, "mean_basin_volumes_Å3": {"Cs": 39.9, "Na": 9.3, "Np": 18.4, "Cl": 36.5}}, "structure": {"cell": {"a": 7.099, "c": 15.329}, "sites": [["Cs", "2b", 0, 0, 0], ["Na", "2c", "1/3", "2/3", 0.25], ["Np", "2d", "2/3", "1/3", 0.25], ["Cl", "12i", 0.0195, 0.378, 0.6516]], "relaxed_in": "r²SCAN+U (U = 1 eV on Np)", "starting_structure": "a calculated one from the Alexandria database"}, "ground_state": {"method": "r²SCAN+U", "program": "our DFT code", "energy_above_hull_meV_per_atom": 17, "magnetic_order": "ferromagnetic", "kind_of_order_is_decided_in_this_method": false}, "notes_on_the_results": {"notes": ["The basins leave out 14% of the cell, where the density is under 0.001 electrons per bohr³.", "The remaining notes are on the crystal's structure and ground state.", "The magnetic order is undecided, since the lowest states are too close to rank with confidence. The spins lie 7.1 Å or more apart and hardly couple, so they would be paramagnetic at all but the lowest temperatures."]}, "run_times": {"this_property": ["Our DFT code, r²SCAN+U single point with Bader charges (18 atoms, 75 k-points, spin-polarised): 38 s on 16 vCPUs (Intel Xeon)."]}}